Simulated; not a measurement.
{"film": "amorphous InGaZnO₄ of low density (5.24 g/cm³)", "defect": "an oxygen vacancy", "method": "Plane-wave PAW DFT in VASP 6.6.1, with the potentials In_d, Ga_d_GW, Zn, O and H, at 450 eV, in a periodic amorphous cell of about 72 metal atoms, made self-consistent at the one k-point (¼, ¼, ¼). Each run begins with a rough one in PBEsol, which in a charged cell gives a BRMIX warning, as it starts from neutral atoms. Every run is a single point at a structure that r²SCAN relaxed in our DFT code, in a cell that a learned potential had quenched. A defect's structure is a minimum from a search about one site. It needn't be the lowest there, nor its charge the stable one. The cell has one defect for about 100 O, and a uniform background cancels any charge. Its O are matched to the perfect film's by the least movement, which also names any vacant site, and a distance from the defect is from the nearest of that site and its H. The O K edge is the absorption of X-rays by one O's 1s electron, in the dipole approximation, as the mean of three polarisations. The cell is made self-consistent, without spin, with a whole 1s electron or half of one taken from that O and from the cell, in the meta-GGA r²SCAN or LAK. With that density held, the empty levels are found at four special k-points. A line's energy is its level, plus the cost in total energy of the whole hole in the same functional, plus one constant for each method, which puts crystalline ZnO's highest peak at 537.6 eV, the median of seven published spectra, which span 1.1 eV. Lines are Gaussians, 1 eV wide at half height, and there are no vibrations or excitations of a second electron. Everything is for 528 to 548 eV. The edge is where the cross-section first reaches 0.25 Mb, the mean energy is weighted by it, and a peak is a maximum that stands out by 3% of the highest. An initial-state shift is the depth of r²SCAN's 1s level with no hole, less the mean in the perfect cell. For that, the levels of the half of the atoms that lie furthest from the defect are aligned with the perfect cell's. The O is the hydroxyl's, or at a vacancy the one within 4 Å whose level the vacancy changes most, up or down. It's compared with the O at the same site of the perfect film. A film's spectrum would be the mean over all its O. In, Ga and Zn count as bonded to O within 2.65, 2.35 and 2.5 Å, and to H within 2.45, 2.2 and 2.25, and H to O within 1.3.", "film's_making": "The film is modelled by 8 cubic, periodic and stoichiometric cells of 168 atoms, with no surface and no hydrogen of their own. A learned potential cooled each from a melt, at 10 K/ps from 1,900 to 700 K, in a swollen box that it then released, which left it less dense, with wider voids. r²SCAN relaxed the cells to zero pressure, though a cube keeps a shear stress of about 1 GPa, and aged them: it put a vacancy (neutral, and +2) or a proton at each O, or a hydride beside each metal atom, relaxed, undid that and relaxed again, and kept any form that was over 0.04 eV lower with no O–O or metal–metal bond. A wider search can still find lower ones. A sputtered or ALD film isn't made so, and its structure may differ.", "known_errors": "At three sites in r²SCAN with a whole hole, a 3×3×3 mesh in place of the four k-points changed the cross-section by 1% on average, and moved the edge and peaks by at most 0.1 eV, though a faint peak can come or go. No larger cell was tried, and no second code has repeated a spectrum.", "lab_check": "Six measured peaks of crystalline β-Ga₂O₃, In₂O₃ and Mg(OH)₂ were compared with our nearest ones. On the scale that we had fixed beforehand, from the highest peaks of ZnO and MgO, r²SCAN's with a whole hole were 1.0 eV off on average, or 30% of the peaks' spacing, which misses our bar of 15%. That matched different peaks of MgO, so after seeing the spectra we set the scale here on ZnO alone. On it the miss is 0.5 eV (15%) with a whole hole in either functional, which is no fresh test. Half a hole does as well on the oxides, but gives no separate first peak in the hydroxide. The heights weren't checked, and we found no measured spectrum of a film like these or of a defect.", "series": "O K edges: oxygen vacancies in amorphous InGaZnO₄ of low density (5.24 g/cm³)", "cell": {"name": "cell 4, site 157", "atoms_with_no_defect": "In24 Ga24 Zn24 O96", "side_Å": 13.5, "film's_density_g/cm³": 5.24}, "charge": "0", "metals_about_the_vacant_site_in_the_perfect_film": "GaZn3", "atoms_within_4_Å_of_the_defect_or_described_below,_by_their_numbers_in_this_cell,_xyz_in_Å": "the vacant site: 0.00 0.00 0.00; Ga 36: 0.50 -1.16 -0.98; Zn 58: -1.47 -0.78 0.53; Zn 64: 0.70 2.37 -0.18; Zn 55: 0.67 0.50 2.47; O 74: 2.37 -0.77 -0.99; O 159: -0.87 -0.51 2.63; O 162: 0.56 2.44 1.72; O 130: -3.02 0.32 0.41; O 141: 0.06 -1.57 -2.81; O 150: 0.68 -3.07 -0.94; O 145: -1.95 -2.62 1.12; O 103: -0.55 3.27 -1.27; O 158: 2.18 2.51 -1.27; O 88: 2.46 0.79 2.50; Zn 69: -0.32 -3.62 0.56; In 3: 3.02 0.86 -2.04; O 85: -2.12 3.04 1.09; Ga 43: -3.21 1.62 1.68", "O": "atom 162", "is": "the most changed O within 4 Å", "neighbours_(and_how_many_O_each_metal_has)": "Ga at 1.85 Å (4 O), Zn at 1.91 Å (3 O), Zn at 2.06 Å (4 O), Zn at 2.08 Å (3 O)", "from_the_defect_Å": 3.04, "in_the_perfect_film": "Ga at 1.82 Å (4 O), Zn at 2.01 Å (4 O), Zn at 2.01 Å (4 O), Zn at 2.09 Å (4 O)", "moved_from_there_Å": 0.08, "initial-state_shift_in_r²SCAN_eV": 0.58, "of_which_the_change_from_the_perfect_film_eV": 0.57, "absorption_in_the_perfect_film": {"cross-section_in_Mb_at_every_0.5_eV_from_528_eV": {"r²SCAN, whole hole": "0.00 0.00 0.00 0.00 0.00 0.00 0.01 0.05 0.13 0.26 0.44 0.50 0.53 0.76 1.09 1.36 1.33 1.17 1.07 0.97 0.90 0.81 0.70 0.58 0.51 0.47 0.42 0.39 0.38 0.37 0.37 0.37 0.38 0.38 0.39 0.36 0.30 0.25 0.23 0.24 0.27", "r²SCAN, half a hole": "0.00 0.00 0.00 0.00 0.00 0.01 0.04 0.08 0.15 0.27 0.34 0.34 0.44 0.62 0.88 1.13 1.24 1.32 1.32 1.25 1.23 1.16 1.00 0.83 0.73 0.64 0.59 0.55 0.53 0.49 0.47 0.46 0.46 0.49 0.48 0.41 0.34 0.28 0.28 0.29 0.31", "LAK, whole hole": "0.00 0.00 0.00 0.00 0.00 0.01 0.02 0.07 0.16 0.29 0.43 0.45 0.54 0.79 1.14 1.40 1.29 1.08 0.98 0.91 0.85 0.76 0.65 0.54 0.49 0.45 0.40 0.38 0.37 0.37 0.36 0.36 0.37 0.38 0.38 0.34 0.28 0.24 0.22 0.24 0.26"}, "peaks_in_eV_(and_Mb)": {"r²SCAN, whole hole": "535.7 (1.39)", "r²SCAN, half a hole": "536.7 (1.33)", "LAK, whole hole": "535.6 (1.41)"}, "edge_eV": {"r²SCAN, whole hole": 532.46, "r²SCAN, half a hole": 532.42, "LAK, whole hole": 532.36}, "mean_energy_eV": {"r²SCAN, whole hole": 538.53, "r²SCAN, half a hole": 538.97, "LAK, whole hole": 538.46}}, "absorption_with_the_defect": {"cross-section_in_Mb_at_every_0.5_eV_from_528_eV": {"r²SCAN, whole hole": "0.00 0.00 0.00 0.00 0.00 0.00 0.00 0.03 0.12 0.30 0.57 0.75 0.63 0.68 1.02 1.29 1.21 1.00 0.99 1.01 0.87 0.74 0.67 0.59 0.48 0.42 0.38 0.34 0.31 0.34 0.40 0.45 0.46 0.45 0.42 0.39 0.37 0.33 0.29 0.27 0.29", "r²SCAN, half a hole": "0.00 0.00 0.00 0.00 0.00 0.00 0.02 0.06 0.14 0.33 0.58 0.58 0.46 0.60 0.93 1.19 1.16 1.14 1.24 1.26 1.15 1.06 0.98 0.82 0.66 0.57 0.49 0.44 0.42 0.45 0.50 0.54 0.54 0.51 0.49 0.48 0.43 0.37 0.32 0.32 0.34", "LAK, whole hole": "0.00 0.00 0.00 0.00 0.00 0.00 0.01 0.05 0.16 0.36 0.62 0.68 0.56 0.72 1.07 1.29 1.14 0.95 0.95 0.94 0.81 0.68 0.63 0.56 0.46 0.40 0.37 0.32 0.31 0.34 0.40 0.44 0.45 0.43 0.41 0.38 0.35 0.31 0.27 0.27 0.29"}, "peaks_in_eV_(and_Mb)": {"r²SCAN, whole hole": "533.5 (0.75), 535.6 (1.31), 537.3 (1.02), 544.0 (0.46)", "r²SCAN, half a hole": "533.2 (0.62), 535.6 (1.21), 537.3 (1.27), 543.7 (0.55)", "LAK, whole hole": "533.3 (0.70), 535.5 (1.29), 543.9 (0.45)"}, "edge_eV": {"r²SCAN, whole hole": 532.39, "r²SCAN, half a hole": 532.33, "LAK, whole hole": 532.26}, "mean_energy_eV": {"r²SCAN, whole hole": 538.65, "r²SCAN, half a hole": 539.0, "LAK, whole hole": 538.58}}, "change_from_the_perfect_film_eV": {"edge": {"r²SCAN, whole hole": -0.07, "r²SCAN, half a hole": -0.09, "LAK, whole hole": -0.1}, "mean energy": {"r²SCAN, whole hole": 0.12, "r²SCAN, half a hole": 0.03, "LAK, whole hole": 0.12}}, "run_times": ["r²SCAN ground state, with core levels and field gradients, in VASP, 2 runs (167 to 168 atoms): 655 to 977 s each on 16 vCPUs (AMD EPYC, Intel Xeon).", "r²SCAN single point with a core hole, and its absorption at that density, in VASP, 2 runs (167 to 168 atoms): 2,944 to 3,021 s each on 16 vCPUs (Intel Xeon).", "r²SCAN single point with half a core hole, and its absorption at that density, in VASP, 2 runs (167 to 168 atoms): 1,599 to 3,993 s each on 16 vCPUs (AMD EPYC, Intel Xeon).", "LAK single point with a core hole, and its absorption at that density, in VASP, 2 runs (167 to 168 atoms): 3,343 to 4,196 s each on 16 vCPUs (AMD EPYC).", "LAK ground state, with core levels and field gradients, in VASP, 2 runs (167 to 168 atoms): 695 to 850 s each on 16 vCPUs (AMD EPYC, Intel Xeon)."]}